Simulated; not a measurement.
{"formula": "Cu3PSe4", "space_group": "I-42m", "property": "point defect", "of": {"defect": "Cl on Se's site"}, "method": {"name": "r²SCAN supercell at one k-point, searched from several starting structures in PBEsol, corrected for its size, and set against HSE06's band edges", "program": "VASP 6.6.1, with our DFT code for the band edges and the permittivity, and pydefect 0.10.1 for the correction"}, "notes": ["Cl₂ is taken as no richer than at 1000 K and 1 bar, and all else is at 0 K.", "Only the nearest neighbours are listed, so longer bonds may be left out.", "The remaining notes are on the crystal's structure and ground state.", "r²SCAN puts Cu's and Ag's filled d levels too high, so such a compound's gap is typically 0.6 to 1.1 eV too narrow, and can close."], "caution": "Some of these results are doubtful; see the notes after them.", "values": {"host_band_gap_eV": 0.95, "stable_charges": null, "transition_levels": [{"charges": "0/-1", "above_valence_band_eV": null, "below_conduction_band_eV": null}], "formation_energy_with_fermi_level_at_valence_band_top_eV": {"0": null, "-1": 1.38}, "formation_energy_with_fermi_level_in_mid_gap_eV": null, "growth_for_these_energies": {"favours_the_defect": "most", "chemical_potentials_from_elements_at_0_K_eV": {"Cl": -1.2, "Se": -0.25}, "in_equilibrium_with": ["Cl₂ gas at 1000 K and 1 bar", "solid CuSe from our own calculations", "solid Cu₄P₃Se₄ from OQMD"]}}, "structure": {"cell": {"a": 5.497, "c": 10.826}, "sites": [["Cu", "2a", 0, 0, 0], ["Cu", "4d", 0, 0.5, 0.25], ["P", "2b", 0, 0, 0.5], ["Se", "8i", 0.239, 0.239, 0.3767]], "relaxed_in": "r²SCAN", "starting_structure": "a calculated one from the Open Quantum Materials Database"}, "ground_state": {"method": "r²SCAN", "program": "our DFT code", "energy_above_hull_meV_per_atom": 0, "magnetic_order": "none"}, "notes_on_the_results": {"notes": ["Charges from +1 to −1 were calculated, in a supercell of 48 atoms whose images lie 10.2 Å apart. There, at one mean-value k-point, away from Γ, VASP relaxed ten defect structures with PBEsol, and then, with r²SCAN, the best at each charge that the defect held. A relaxation stops, often at its first step in the second functional, once it is predicted to gain under 4 meV more in the first or 8 meV in the second, and that gain is counted. One that runs out of steps may have up to 50 meV left. The size correction (after Kumagai and Oba) uses a static permittivity of 14.1 to 14.2 by axis, from our DFT code's perturbation theory with r²SCAN. That functional gives this crystal a direct gap of only 0.28 eV, so the permittivity is a rough one, from a coarse k-mesh that avoids the points of high symmetry.", "Aligned by the mean electrostatic potential, HSE06's valence-band top lies 0.54 eV below r²SCAN's, and its conduction-band bottom 0.13 eV above r²SCAN's, whose gap is 0.27 eV with the supercell's settings. Unless it is said below, a deep level stays put while those edges move, so its depth changes by that edge's shift.", "At a charge of −1, it has 3 Cu at 2.31 to 2.35 Å, where Se had 1 P at 2.29 Å and 3 Cu at 2.38 to 2.43 Å (of which 1 P is now 3.09 Å away), and lies 0.8 Å off the site.", "By a count of its electrons it could be a donor, but no run at a positive charge gave a state that is counted. r²SCAN's valence band lies above HSE06's, and may cover a donor level. So any level near that band may be wrong, and a positive charge may be stable. The hole at a charge of 0 may then be deep, so that charge's energy and levels aren't settled. That charge may be the lowest in mid-gap, so the energy there isn't settled.", "These numbers aren't settled, and are only for information. The charges that came out stable are 0 and −1. With the Fermi level at the valence-band top, the formation energy came out at 1.35 eV at a charge of 0. Counted from the valence-band top, the runs put the level (0/−1) at 0.03 eV. In mid-gap the formation energy came out at 0.90 eV.", "Another form of this crystal is 4 meV per atom lower, so this one may be unstable to a distortion that this supercell can't hold."], "on_the_method": {"known_error": "Twenty donors' levels were 0.15 eV from measured ones on average, but the seven deeper than 0.1 eV were 0.4 off and the worst 1.4; formation energies were 0.5 eV off for Schottky and Frenkel pairs, nearly all in halides, and a like calculation of neutral oxygen vacancies was 0.8 eV off."}}, "run_times": {"this_property": ["Our DFT code, r²SCAN single point (8 atoms, 75 k-points): 7 s on 4 vCPUs (AMD EPYC).", "Our DFT code, HSE06 single point with band energies (8 atoms, 5×5×5 k-mesh, bands at 3 k-points): 78 s on 16 vCPUs (AMD EPYC).", "Our DFT code, HSE06 single point (8 atoms, 5×5×5 k-mesh): 36 s on 16 vCPUs (AMD EPYC).", "Our DFT code, r²SCAN single point with band energies (8 atoms, 147 k-points, bands at 4 k-points): 11 s on 4 vCPUs (AMD EPYC).", "Our DFT code, r²SCAN DFPT permittivity and Born charges with their ground state (8 atoms, 75 k-points): 13 min on 4 vCPUs (AMD EPYC).", "Our DFT code, r²SCAN DFPT Γ-point phonons with their ground state (8 atoms, 75 k-points): 15 min on 16 vCPUs (AMD EPYC).", "pydefect, finite-size charge corrections, 9 runs: 2 s each on 4 vCPUs (Intel Xeon), summing to 18 s.", "Its runs, timed or not, include those on the perfect crystal, and any on an element, but not those behind its hull of competing phases."]}}